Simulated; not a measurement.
{"formula": "Sr3Pd2Sn3", "space_group": "Cmcm", "property": "orbital make-up of the electronic states", "method": {"name": "r²SCAN, with Löwdin's projections of the states", "program": "our DFT code", "known_error": "In our tests on 61 crystals, our DFT code and VASP agreed within 0.05 eV on a centre and 1 point on a share nine times in ten, but another choice of orbitals often changes a share by 10 to 60% of itself, and typically moves a centre by 0.1 eV, or by 0.3 for an early metal's d and 0.7 for a metal's p."}, "notes": ["Our DFT code projects the states on free atoms' orbitals, made orthogonal by Löwdin's method, and our own script averages over energy, so counts and shares are approximate.", "A shell's centre is the mean energy of the middle 80% of its filled states, over all its element's atoms, and its marks are the means around their 10% and 90% points. Its count includes its share of the bonds, so a formally empty shell has one too.", "Energies are from the Fermi level, and states are counted down to −12 eV, or −17 for Sn 5s and Sn 5p. A shell may have gaps between its marks, so its centre is a mean and needn't be a level. Weight in a distant band can pull a mark far out, and the centre too.", "Densities of states are of both spins, and are converged to about 5%, except beside narrow peaks and in dips. Those at the Fermi level are averaged over about 0.1 eV, so beside a steep edge they take in its tail.", "The rest of the states lies in shells that aren't named, such as most elements' outer s, or in no orbital, as between the atoms. Most metals' empty p shells aren't projected on, so their neighbours' counts and shares take in part of that weight.", "The empty d shell of Sr is projected on for the shares, and not for the counts.", "The d shell of Sr is wide enough to take in part of the neighbours' states, so its weight at the Fermi level can be too high.", "These states are calculated without spin–orbit coupling, which would split Sn 5p."], "values": {"filled_shells": {"Pd 4d": {"electrons_per_atom": 9.4, "centre_eV": -2.94, "lower_mark_eV": -3.7, "upper_mark_eV": -1.9}, "Sn 5s": {"electrons_per_atom": 1.6, "centre_eV": -7.12, "lower_mark_eV": -8.4, "upper_mark_eV": -3.1}, "Sn 5p": {"electrons_per_atom": 3.3, "centre_eV": -1.91, "lower_mark_eV": -3.9, "upper_mark_eV": -0.3}}, "states_at_the_fermi_level_per_eV_per_atom": 0.75, "mean_states_per_eV_per_atom_in_ranges_from_the_fermi_level": {"−1.5 to 0 eV": 0.62, "−0.3 to 0 eV": 0.68, "0 to 0.3 eV": 0.56, "0 to 1.5 eV": 0.38}, "shares_at_the_fermi_level_percent": {"Sn 5p": 49, "Sr 4d": 29, "Pd 4d": 12, "Sn 5s": 2, "the rest": 7}, "states_at_the_fermi_level_per_eV_per_atom_of_its_element": {"Sr 4d": 0.59, "Pd 4d": 0.37, "Sn 5s": 0.046, "Sn 5p": 0.98}}, "structure": {"cell": {"a": 4.765, "b": 11.405, "c": 16.22}, "sites": [["Sr", "4c", 0, 0.132, 0.25], ["Sr", "8f", 0, 0.4217, 0.1111], ["Pd", "8f", 0, 0.2897, 0.6002], ["Sn", "4c", 0, 0.8309, 0.25], ["Sn", "8f", 0, 0.1365, 0.0359]], "relaxed_in": "r²SCAN", "starting_structure": "a calculated one from the Alexandria database"}, "ground_state": {"method": "r²SCAN", "program": "our DFT code", "energy_above_hull_meV_per_atom": 45, "magnetic_order": "none"}, "notes_on_the_results": {"notes": ["Within 1.5 eV of the Fermi level the density of states, per eV and atom and averaged over about 0.1 eV, is highest (0.85) at −0.70 eV. It stays above half of that from −1.28 to +0.47 eV. Within 1.5 eV of the Fermi level it is lowest (0.23) at +0.95 eV."]}, "run_times": {"this_property": ["Our DFT code, r²SCAN single point with density of states, 2 runs (16 atoms, 192 k-points, 900-point k-mesh for the density of states): 77 to 84 s each on 16 vCPUs (AMD EPYC).", "Of these, the runs added for the analysis of the shells (methods run: r²SCAN) used 21 vCPU-minutes.", "Of these, the runs added for the analysis of the Fermi level (methods run: r²SCAN) used 22 vCPU-minutes.", "A calculation may also rest on runs that weren't added for it."]}}